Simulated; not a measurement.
{"formula": "LiSr2PtN2", "space_group": "Pmmm", "property": "optical response and colour of a metal", "method": {"name": "r²SCAN", "program": "dft", "known_error": "In our tests on 21 metals, its reflectance near 633 nm missed the measured one by 4 percentage points in the median, but by 19 to 28 in copper, TiN and AuAl₂, and in an earlier test by 38 in VN."}, "notes": ["The spectrum is that of independent particles, without local fields or spin–orbit coupling. The free electrons' damping isn't calculated, but taken as 0.1 eV. The transitions between bands are smeared by 0.1 eV, and their lifetimes, which would smooth peaks and dips, are left out.", "The lowest plasmon is taken as the first energy at which ε₁ rises through zero with an ε₂ under 2, or under 5 if that zero is sharp. The strongest peak of energy loss can lie far higher. Over 8 eV ε₁ often grazes zero, so the plasmon can be many eV wide, and another zero could have counted. Its energy hasn't been tested against measurement."], "caution": "Some of these results are doubtful; see the notes after them.", "values": {"unscreened_plasma_energy_of_free_electrons_eV": 3.77, "least_unscreened_plasma_energy_over_polarisations_eV": 0.49, "polarisation_of_plasmon_and_onset": "along a", "lowest_plasmon_eV": 11.15, "interband_onset_eV": 1.27, "reflectance_percent": {"450 nm": 28, "550 nm": 28, "633 nm": 38, "650 nm": 39}, "permittivity_at_633_nm": {"ε1": 3.9, "ε2": 2.5}, "dip_in_reflectance": {"wavelength_nm": 490, "reflectance_percent": 27}, "interband_ε2": {"0.5 eV": 0.01, "0.75 eV": 0.0, "1 eV": 0.1, "1.25 eV": 0.63, "1.5 eV": 1.2, "2 eV": 2.3, "3 eV": 6.1, "5 eV": 3.4}, "colour_CIELAB": {"L*": 62, "a*": 8, "b*": 3, "C*": 8}, "sunlight_absorbed_by_an_opaque_piece_percent": 61, "daylight_through_a_10_nm_film_percent": 64, "width_of_hyperbolic_range_eV": 1.77, "absorption_of_a_small_sphere_in_water_um2_per_um3": {"400 to 700 nm": 20, "700 to 1350 nm": 2.7}, "mean_interband_ε2_from_800_to_2500_nm": 0.37}, "structure": {"cell": {"a": 3.795, "b": 4.024, "c": 7.321}, "sites": [["Li", "1a", 0, 0, 0], ["Sr", "2t", 0.5, 0.5, 0.2454], ["Pt", "1c", 0, 0, 0.5], ["N", "1d", 0.5, 0, 0.5], ["N", "1e", 0, 0.5, 0]], "relaxed_in": "r²SCAN", "starting_structure": "a calculated one from the Open Quantum Materials Database"}, "ground_state": {"method": "r²SCAN", "program": "dft", "energy_above_hull_meV_per_atom": 0, "magnetic_order": "none"}, "notes_on_the_results": {"notes": ["A reflectance is a flat surface's at normal incidence, and the colour is that of its mirror reflection in daylight. They and ε are means over polarisations. The film is free-standing, and the sunlight is AM1.5G. The sphere is far smaller than the wavelength, and a value for a range is a mean over photon energy. The dip is the lowest clear local minimum from 390 to 750 nm, and its place is only rough.", "The crystal is so anisotropic that the film is calculated from the whole tensor of ε, and not from its mean. The film's value is the daylight that passes through flat grains which are much wider than the wavelength, averaged over all their orientations, for unpolarised light that falls face on. A single crystal 10 nm thick would pass 53 to 71%, depending on its orientation. A film whose grains are far smaller than its thickness would pass 65%, by Bruggeman's effective medium. We haven't tested either model of the grains against a measured film, and grains of a size between them can give a value outside both.", "The free electrons' plasma energy is 3.77 eV (6.5 along a, 0.7 along b and 0.5 along c). The plasmon is given for light polarised along a, where the crystal conducts best. That polarisation's ε₁ first rises through zero at 2.59 eV, but with an ε₂ of 3.7 that is too damped to count as a plasmon. With such a loss a zero counts only if its width is under a fifth of its energy, and this one's width is 2.47 eV. The lowest zero that is sharp, or has little loss, is the plasmon at 11.15 eV.", "Up to 8 eV, the mean ε₂ of the transitions between bands has a local peak of 7.3 at 3.4 eV. For light polarised along a, the ε₂ of the transitions between bands first reaches 1 at 1.27 eV. A clear window, in which it stays under 1 just above the plasmon, is looked for only where the plasmon lies under 5 eV.", "At 633 nm, by axis, ε is −3.9 + 2.4i along a, 7.8 + 1.7i along b and 7.8 + 3.3i along c. Depending on the polarisation, it reflects 65% along a, 23% along b and 25% along c, a contrast of 42 points.", "Between 0.5 and 5 eV, a small sphere of it in water absorbs with its most prominent peak at 1.99 eV, where its cross-section for each volume is 31 μm² per μm³ and ε is −3.6 + 2.5i for the polarisation that absorbs most. By 5 eV that cross-section has risen further, to 50. The sphere's plasmon needs ε₁ near −3.5 and a small ε₂.", "From 0.3 eV, the lowest energy that is looked at, to 2.07 eV the crystal is hyperbolic: ε₁ is negative for one polarisation and positive for another, and in both larger in size than ε₂. The loss matters least at 0.97 eV, where ε is −37 + 4.7i along a, 6.6 + 0.07i along b and 7.8 + 0.07i along c. Its upper end is set by the negative ε₁, and just beyond it ε is −2.6 + 2.6i along a.", "Its free electrons move almost only along one direction. Such a metal often opens a gap by a Peierls distortion, which needs a larger cell or less symmetry than the relaxation allows."]}, "run_times": {"this_property": ["r²SCAN single point with independent-particle optics (6 atoms, 540 k-points, 270-point k-mesh for the optics, 75 bands, k·p interpolation between the k-points): 54 s on 4 vCPUs (Intel Xeon)."]}}